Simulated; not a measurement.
{"formula": "Y6VO12", "space_group": "R-3", "property": "magnetocrystalline anisotropy and orbital moments", "method": {"name": "r²SCAN with spin–orbit coupling, by second variation with a local stand-in for r²SCAN's exchange–correlation kernel in the spins' response", "program": "dft", "known_error": "On 20 ferromagnetic metals in our tests, given their measured structures and orders, it had the measured easy direction for 15 and the anisotropy constant within a factor of two for 10, but another order can reverse its sign."}, "notes": ["These values belong to the calculated collinear order, which may well not be the real one, and another order would have others.", "The finest k-mesh has 1,280 points, with 141 empty bands and a smearing of 0.1 eV.", "An element's sites are numbered as they come in the structure.", "The remaining notes are on the crystal's structure and ground state.", "Without a U, r²SCAN can turn an insulating oxide or halide with moments into a metal.", "r²SCAN can give a metal moments that are too large, or that the real one lacks, and can choose the wrong order."], "structure": {"cell": {"a": 9.662, "c": 9.26}, "sites": [["Y", "18f", 0.0521, 0.2626, 0.6509], ["V", "3a", 0, 0, 0], ["O", "18f", 0.0377, 0.2252, 0.4023], ["O", "18f", 0.0424, 0.1847, 0.891]], "relaxed_in": "r²SCAN", "starting_structure": "a calculated one from the Alexandria database"}, "values": {"anisotropy_constant_MJ_per_m3": null}, "ground_state": {"method": "r²SCAN", "program": "dft", "energy_above_hull_meV_per_atom": 99, "magnetic_order": "ferromagnetic"}, "notes_on_the_results": {"notes": ["None of the figures below is given as a value, since it is an oxide or a halide that comes out as a metal, which is often false and then spoils the anisotropy.", "Spin–orbit coupling is added to the collinear state by second variation. In r²SCAN the spin moments within atomic spheres are O1 0.15 μB.", "The spins come out lying in the plane at right angles to c. Along c they cost 0.0069 meV per magnetic atom more, so K = −0.0266 MJ/m³, to within about 0.0140 from the k-points and their smearing.", "Orbital moments within atomic spheres, in second variation, with the spins along c and then along a, and positive where parallel to the atom's spin: O1 0.002 and 0.003 μB.", "The remaining notes are on the crystal's structure and ground state.", "The ground state's Fermi level lies about 0.1 eV below a gap of about 2.1 eV, with 1 hole between them for every 19 atoms."]}, "run_times": {"this_property": ["r²SCAN single point with force-theorem magnetic anisotropy, 2 runs (19 atoms, 160 k-points, spin-polarised): 42 s and 2.1 min (1,280-point k-mesh for the non-self-consistent bands) on 16 vCPUs (AMD EPYC).", "pymatgen, Ewald sums of magnetic dipoles: 1 s on 4 vCPUs (Intel Xeon).", "Together these used 46 vCPU-minutes."]}}